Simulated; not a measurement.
{"formula": "SrNiRhCu", "space_group": "R3m", "property": "plasma frequency and Fermi velocity", "method": {"name": "r²SCAN", "program": "The DFT code and BoltzTraP2 26.3.1", "known_error": "In our tests on 28 metals, its plasma frequencies missed the measured ones by 13% in the median and were mostly too high, most of all in the magnets Fe and FeSn, at 1.7 and 2.6 times the measured."}, "notes": ["BoltzTraP2 interpolated the bands from 264 irreducible k-points. The sums over the Fermi surface are at 300 K, without spin–orbit coupling. The plasma frequency is Drude's, unscreened. All electrons are taken to have one mean free path λ, which isn't calculated. Correlations that make electrons heavier are left out."], "values": {"plasma_frequency_eV": 3.1, "rms_fermi_velocity_1e5_m_per_s": 3.54, "resistivity_times_mean_free_path_1e-16_ohm_m2": 19.0, "lowest_plasma_frequency_eV": 2.12, "highest_plasma_frequency_eV": 3.49, "resistivity_times_mean_free_path_along_best_axis_1e-16_ohm_m2": 13.9, "resistivity_times_mean_free_path_along_worst_axis_1e-16_ohm_m2": 70.2}, "structure": {"cell": {"a": 4.183, "c": 15.557}, "sites": [["Sr", "3a", 0, 0, 0], ["Ni", "3a", 0, 0, 0.49], ["Rh", "3a", 0, 0, 0.8112], ["Cu", "3a", 0, 0, 0.1884]], "relaxed_in": "r²SCAN", "starting_structure": "a calculated one from the Alexandria database"}, "ground_state": {"method": "r²SCAN", "program": "dft", "energy_above_hull_meV_per_atom": 38, "magnetic_order": "none"}, "notes_on_the_results": {"notes": ["The plasma frequency is 3.49 eV in the ab plane and 2.12 along c, with a root mean square of 3.10. On their own k-mesh, these sums have 0.58 states per eV and atom at the Fermi level.", "The resistivity times λ is 13.9 × 10⁻¹⁶ Ω m² in the ab plane and 70.2 along c, with a harmonic mean of 19.0."]}, "run_times": {"this_property": ["r²SCAN single point with band energies, 3 runs (4 atoms, 675 k-points): from 21 s (bands at 133 k-points) to 28 s (bands at 264 k-points) on 4 vCPUs (AMD EPYC), summing to 75 s.", "BoltzTraP2, band interpolation and Boltzmann transport, 2 runs (4 atoms, 4 bands): 5 s (133 irreducible k-points) and 5 s (264 irreducible k-points) on 4 vCPUs (AMD EPYC).", "Together these used 5.7 vCPU-minutes."]}}